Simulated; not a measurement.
{"formula": "NiRh2S4", "space_group": "Fd-3m", "property": "electron–phonon coupling and superconductivity", "method": {"name": "An attempt at harmonic phonons and their coupling to the electrons by linear response in r²SCAN, without spin–orbit coupling, and then at the isotropic Eliashberg equations, with an assumed μ* of 0.13, the conventional value (arXiv:cond-mat/9604124), which we take at the phonons' root mean square energy", "program": "dft", "known_error": "In our tests on 39 superconductors it gave 0.3 to 5.5 times the measured transition temperature, and typically 1.3 times, on 20 its λ was typically 1.5 times the value inferred from experiment, and a few metals that hardly superconduct, or don't, got transitions of up to 12 K."}, "notes": ["Spin fluctuations are left out, and if they are strong here they would lower the transition, or remove it.", "The remaining notes are on the crystal's structure and ground state.", "Without a U, r²SCAN can turn an insulating sulfide or selenide with moments into a metal, as r²SCAN did GaV₄S₈ in our tests, though most such metals had no gap in HSE06 either."], "caution": "Some of these results are doubtful; see the notes after them.", "values": {"electron_phonon_coupling_lambda": null, "superconducting_temperature_K": null}, "structure": {"origin_choice": 2, "cell": {"a": 9.682}, "sites": [["Ni", "8a", 0.125, 0.125, 0.125], ["Rh", "16d", 0.5, 0.5, 0.5], ["S", "32e", 0.2554, 0.2554, 0.2554]], "relaxed_in": "r²SCAN", "starting_structure": "a calculated one from the Materials Project"}, "ground_state": {"method": "r²SCAN", "program": "dft", "energy_above_hull_meV_per_atom": 0, "magnetic_order": "antiferromagnetic"}, "notes_on_the_results": {"notes": ["No value is given. The ground state has moments, which a run in PBEsol didn't keep, and this calculation is of the crystal without them.", "The run's numbers follow all the same. They may be far off.", "The DFT code relaxed the crystal again in r²SCAN, where its volume is 0.5% smaller. Linear response gave its harmonic phonons and their coupling to the electrons, on a mesh that stands for a supercell 14 Å wide. The electrons' smearing of 0.4 eV, with which the phonons were calculated, can hide a weak charge-density wave. For the sums over the Fermi surface, the phonons and their coupling were interpolated onto a much denser mesh.", "Coupling: λ = 0.43, with 0.55 states per eV per atom at r²SCAN's Fermi level. The phonons that couple have a logarithmic mean of 19.6 meV and a root mean square of 25.1 meV, so λ⟨ω²⟩ = 273 meV². That product goes inversely as the mass of the atoms that move, so it weighs light atoms most, and compares the strength of scattering only between crystals of like masses. The highest phonon is 49.3 meV.", "Phonons under 18.1 meV give half of λ. By wavevector, the 46% of the zone that couples most strongly gives half. The three lowest of the 42 branches give 16%. By the atoms that move, Ni gives 0.06, Rh gives 0.20 and S gives 0.18.", "Transition: the isotropic Eliashberg equations give 0.63 K with an assumed repulsion of μ* = 0.13 at the phonons' root mean square energy, 1.3 K with 0.10 and 0.25 K with 0.16. McMillan's formula gives 0.75 K, and Allen and Dynes's 0.76 K.", "The anisotropic equations, which let the gap vary over the Fermi surface as it can in a clean crystal, and follow the density of states away from the Fermi level, give 0.70 K. At a quarter of that temperature, the middle 90% of the states at the Fermi level have gaps of 0.077 to 0.123 meV, a spread of 45% of their mean. With a transition under 1 K, that spread is unsure, and isn't among the values.", "The coupling makes the electrons 1 + λ = 1.43 times as heavy, and with that their heat capacity over the temperature is γ = 13.05 mJ/(mol K²) per formula unit. The bands alone give a plasma energy of E = 2.8 eV and a Fermi speed of v = 0.29 × 10⁶ m/s, in the mean over directions. Without defects, the London penetration depth is then ħc√(1 + λ)/E = 85 nm. Mitrović's fit gives a superconducting gap of Δ = 0.096 meV for the isotropic transition, and so a coherence length of ħv/(πΔ(1 + λ)) = 445 nm.", "With an eighth of the points on the mesh for the Fermi surface, λ comes out 3% higher, and the transition 0.1 K higher. The density of states on the mesh for the Fermi surface is 4% below the converged one, so λ is probably about as much too low. The figure that is given for the states at the Fermi level is the converged one, and not the mesh's. The phonons' own mesh wasn't refined.", "The remaining notes are on the crystal's structure and ground state.", "Only some starts reach its moments, and DFT often gives such a metal moments that the real one lacks, so this one's may not be real."]}, "run_times": {"this_property": ["r²SCAN single point, 2 runs (14 atoms): 7 s (4×4×4 k-mesh) and 10 s (432 k-points) on 4 vCPUs (AMD EPYC).", "r²SCAN relaxation (14 atoms, 6×6×6 k-mesh, 5 steps): 12 s on 16 vCPUs (AMD EPYC).", "r²SCAN DFPT electron–phonon coupling with its ground state, Boltzmann resistivity and Eliashberg equations (14 atoms, 4×4×4 k-mesh, 2×2×2 q-mesh, 12×12×12 fine k- and q-mesh): 47 min on 16 vCPUs (AMD EPYC).", "Together these used 13 vCPU-hours."]}}